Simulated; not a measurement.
{"formula": "CaVO3", "space_group": "Pnma", "property": "a calculation that gave no result", "of": {"calculation": "a core-hole calculation", "settings": {"element": "O", "functional": "hse06"}}, "method": {"name": "a core-hole calculation in HSE06, for the crystal as relaxed in r²SCAN+U (U = 1 eV on V)", "program": "dft"}, "notes": ["The remaining notes are on the crystal's structure and ground state.", "r²SCAN+U can choose the wrong magnetic order, or give one to a crystal that really has none.", "A U can give moments to a compound with one d electron that really has none, as it does the metal SrVO₃, and VO₂, whose ions really pair."], "structure": {"cell": {"a": 5.302, "b": 7.669, "c": 5.296}, "sites": [["Ca", "4c", 0.036, 0.25, 0.4961], ["V", "4a", 0, 0, 0], ["O", "4c", 0.4851, 0.25, 0.5677], ["O", "8d", 0.2183, 0.5343, 0.7011]], "relaxed_in": "r²SCAN+U (U = 1 eV on V)", "starting_structure": "a calculated one from the Materials Project"}, "ground_state": {"method": "r²SCAN+U", "program": "dft", "energy_above_hull_meV_per_atom": 0, "magnetic_order": "antiferromagnetic"}, "notes_on_the_results": {"notes": ["The electrons did not reach self-consistency."]}, "run_times": {"this_calculation": ["HSE06 single point (20 atoms, 32 k-points, spin-polarised): 5.0 min on 16 vCPUs (AMD EPYC).", "PBEsol+U DFPT permittivity and Born charges with their ground state (20 atoms, 150 k-points, 600-point k-mesh for the field's response in a reduced basis, spin-polarised): 4.2 min on 32 vCPUs (AMD EPYC).", "pydefect, image-charge correction: 2 s on 4 vCPUs (AMD EPYC).", "HSE06 ΔSCF core-level binding energy from a ground state and a core-hole run, with its SCF unconverged (80 atoms, 2×2×2 k-mesh, spin-polarised): 9.9 min on 32 vCPUs (AMD EPYC).", "Together these used 8.9 vCPU-hours."]}}